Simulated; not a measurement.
{"formula": "CsRbCoCl4", "space_group": "P2_1/m", "property": "effective masses", "method": {"name": "r²SCAN+U+rVV10 without spin–orbit coupling or phonons, as the bare bands' conductivity masses, averaged over each edge's carriers at 300 K", "program": "The DFT code and BoltzTraP2 26.3.1"}, "notes": ["A carrier's mass is the harmonic mean over directions.", "The distance to the next band is the least at one k-point, among the states within 0.1 eV of the edge.", "The masses are averaged over magnetic domains.", "The moments are held in their order, which a real crystal may have lost at 300 K. Another order, even of nearly the same energy, can halve or double a heavy mass.", "Values are capped at 50 mₑ. A heavier mass is only rough, and the interpolation's noise can make it far too light.", "These masses can depend strongly on the U, and with the same U two codes differed by a quarter in one of our tests. Real carriers in such a crystal may hop as small polarons, which are left out.", "The remaining notes are on the crystal's structure and ground state.", "In our tests on five chlorides and bromides, the gap in r²SCAN with a U was up to 1.5 eV too narrow.", "r²SCAN+U+rVV10 can choose the wrong magnetic order, or give one to a crystal that really has none."], "caution": "Some of these results are doubtful; see the notes after them.", "values": {"electron_mass_mₑ": "over 50", "electron_masses_by_direction_mₑ": {"at 5° from c": "over 50", "along b": "over 50", "at 5° from the normal to the bc plane": "over 50"}, "electron_density_of_states_mass_mₑ": 16, "effective_density_of_conduction_states_at_300_K_per_cm3": 1.7e+21, "distance_to_the_next_conduction_band_of_its_spin_eV": 0.02, "hole_mass_mₑ": 13, "hole_masses_by_direction_mₑ": {"along b": 6.1, "at 9° from a": 24, "at 9° from the normal to the ab plane": 39}, "hole_density_of_states_mass_mₑ": 10, "effective_density_of_valence_states_at_300_K_per_cm3": 8.4e+20, "distance_to_the_next_valence_band_of_its_spin_eV": 0.0}, "structure": {"cell": {"a": 6.55, "b": 7.117, "c": 9.898, "beta": 111.99}, "sites": [["Cs", "2e", 0.1432, 0.25, 0.3984], ["Rb", "2e", 0.3042, 0.25, 0.9752], ["Co", "2e", 0.6673, 0.25, 0.7775], ["Cl", "2e", 0.8416, 0.25, 0.027], ["Cl", "2e", 0.9033, 0.25, 0.6602], ["Cl", "4f", 0.4492, -0.0072, 0.7204]], "relaxed_in": "r²SCAN+U+rVV10 (U = 2.3 eV on Co)", "starting_structure": "a calculated one from the Alexandria database"}, "ground_state": {"method": "r²SCAN+U+rVV10", "program": "dft", "energy_above_hull_meV_per_atom": 8, "magnetic_order": "antiferromagnetic"}, "notes_on_the_results": {"notes": ["Electrons: 53 mₑ at 5° from c, 110 along b and 260 at 5° from the normal to the bc plane, with a harmonic mean of 94. Their density-of-states mass, with all bands and valleys, is 16.4 mₑ. At the edge's own wavevector, the next band of its spin lies 0.06 eV higher. Among the states within 0.1 eV of the edge, that vertical distance falls to about 0.02 eV.", "The magnetic cell is twice as large as the crystal's primitive cell. That folds the bands, so the next band can be the same one, brought from another wavevector."], "on_the_method": {"known_error": "We have no test on magnets or on bands as narrow as its electrons' and holes', whose masses depend strongly on the functional and the U, and whose real carriers often hop as small polarons."}}, "run_times": {"this_property": ["r²SCAN+U+rVV10 single point with band energies, 6 runs (28 atoms, 48 k-points, spin-polarised): from 51 s (bands at 38 k-points) to 3.7 min (bands at 281 k-points) on 16 vCPUs, summing to 15 min.", "BoltzTraP2, band interpolation and Boltzmann transport (28 atoms, 28 bands, 279 irreducible k-points): 6 s on 4 vCPUs (AMD EPYC).", "Together these used 4.0 vCPU-hours."]}}